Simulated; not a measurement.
{"formula": "RbMnSbTe3", "space_group": "P2_1/m", "property": "relaxed structure and formation energy", "method": {"name": "r²SCAN+rVV10", "program": "dft"}, "notes": ["A learned potential took the relaxation's first steps, and DFT finished it. No distortion of lower symmetry was looked for, except any that an order of spins or orbitals brings, so the crystal may be unstable against one.", "The values with spin–orbit coupling rest on a further run, with no atom moved and the spins started along c. All the others leave it out.", "The hull is built from a list of measured and predicted phases of these elements, in the same method. Most of those were relaxed by a learned potential and then loosely by DFT, which in a few left the potential's cell as it was.", "In our tests the cohesive energies of 22 transition metals missed by 0.4 eV per atom on average, and a compound carries its elements' errors in proportion.", "A label such as Te1 counts that element's sites, in the structure's order.", "Our list of phases has no other structure of this formula, so none was compared.", "Its gap is called direct or indirect in the zone of the magnetic cell, which is twice as large as the crystal's primitive cell and folds its bands.", "Without a U, the gap in r²SCAN+rVV10 of a compound with moments on an open d shell can be several times too narrow.", "With spin–orbit coupling a gap in r²SCAN+rVV10 is usually too narrow, so it needn't be nearer the real one than the gap without.", "r²SCAN+rVV10 can choose the wrong magnetic order, or give one to a crystal that really has none."], "caution": "Some of these results are doubtful; see the notes after them.", "values": {"formation_energy_eV_per_atom": -0.616, "energy_above_hull_meV_per_atom": 11, "cohesive_energy_eV_per_atom": 3.05, "band_gap_eV": 1.24, "gap_is_direct": false, "least_direct_gap_eV": 1.46, "density_g_per_cm3": 4.92, "volume_Å3_per_atom": 36.29, "magnetic_order": "antiferromagnetic", "kind_of_order_is_decided_in_this_method": true, "net_moment_μB_per_formula_unit": 0.0, "formation_energy_with_spin_orbit_eV_per_atom": -0.607, "band_gap_with_spin_orbit_eV": 1.12, "dimensions_of_bonding": 3, "is_polar": false, "nearest_neighbours_Å": {"Mn–Te": 2.71, "Sb–Te": 2.86, "Rb–Te": 3.68}, "neighbours": {"Rb": "7 Te (3 at 3.68 and 4 at 3.74 Å)", "Mn": "4 Te (1 at 2.71, 1 at 2.73 and 2 at 2.75 Å) and 2 Mn at 3.13 Å [MnTe₄ tetrahedron]", "Sb": "6 Te at 2.86 to 3.40 Å [SbTe₆ octahedron, uneven bonds, angles 86 to 95°]", "Te1": "1 Mn at 2.73 Å, 2 Sb at 3.07 Å and 3 Rb (1 at 3.68 and 2 at 3.74 Å)", "Te2": "3 Sb (1 at 2.86 and 2 at 3.12 Å) and 2 Rb at 3.68 Å", "Te3": "3 Mn (1 at 2.71 and 2 at 2.75 Å), 1 Sb at 3.40 Å and 2 Rb at 3.74 Å"}, "shortest_distances_of_other_pairs_Å": {"Mn–Sb": 3.87}, "lowest_mixture_of_other_formulas": [{"formula": "Rb2Mn3Te4", "space_group": "Ibam", "share_of_atoms": 0.5, "formation_energy_eV_per_atom": -0.913, "structure_is_from": "the Materials Project"}, {"formula": "RbSb3Te5", "space_group": "Pnma", "share_of_atoms": 0.5, "formation_energy_eV_per_atom": -0.342, "structure_is_by_analogy": true}], "energy_above_that_mixture_meV_per_atom": 11}, "structure": {"cell": {"a": 9.902, "b": 4.432, "c": 10.419, "beta": 107.74}, "sites": [["Rb", "2e", 0.2007, 0.25, 0.242], ["Mn", "2e", 0.0774, 0.25, 0.6017], ["Sb", "2e", 0.6675, 0.25, 0.126], ["Te", "2e", 0.1181, 0.25, 0.8728], ["Te", "2e", 0.54, 0.25, 0.8395], ["Te", "2e", 0.7954, 0.25, 0.468]], "relaxed_in": "r²SCAN+rVV10", "before_relaxation": {"source": "a calculated one from the Alexandria database", "space_group": "P2_1/m", "cell": {"a": 10.146, "b": 4.514, "c": 10.624, "beta": 108.32}, "sites": [["Rb", "2e", 0.1977, 0.25, 0.2395], ["Mn", "2e", 0.0831, 0.25, 0.6052], ["Sb", "2e", 0.6638, 0.25, 0.1309], ["Te", "2e", 0.1254, 0.25, 0.8699], ["Te", "2e", 0.54, 0.25, 0.8437], ["Te", "2e", 0.798, 0.25, 0.4686]]}}, "notes_on_the_results": {"notes": ["Through its 4 Te, Mn shares edges with 2 Mn and 2 Sb, and corners with 2 Mn (Mn–Te–Mn 107°) and 1 Sb. Through its 6 Te, Sb shares edges with 2 Mn and 4 Sb, and a corner with 1 Mn. That count leaves out Rb.", "The formation energy is relative to bcc Rb, antiferromagnetic δ-Mn (lower in r²SCAN+rVV10 than its usual form), rhombohedral Sb and trigonal Te.", "Its band edges weren't searched for again with spin–orbit coupling, so its gap with that may be too wide."], "on_the_method": {"known_error": "On compounds with a large volume per atom in our tests, it missed measured formation enthalpies by 0.06 eV per atom and volumes by 1.7% on average. Its competing phases and elements may have used any of our builds. Put on one zero, their energies agreed within 0.13 meV per atom in nine of ten, but about one magnetic run in fifty ended in another state."}}, "run_times": {"relaxation_and_ground_state": ["The learned potential PET-OMat, first guess at the structure, which DFT may not use (12 atoms): 8 s on 4 vCPUs (Intel Xeon).", "r²SCAN+rVV10 single point, 5 runs (12 atoms, spin-polarised): from 20 s (16 k-points, light settings) to 37 s (30 k-points) on 4 vCPUs (Intel Xeon), summing to 2.2 min.", "r²SCAN+rVV10 single point, 7 runs (24 atoms, 8 k-points, spin-polarised, light settings): 7 to 20 s each on 16 vCPUs (Intel Xeon), summing to 81 s.", "r²SCAN+rVV10 relaxation, 4 runs (spin-polarised): from 32 s (12 atoms, 30 k-points, 9 steps) to 50 s (24 atoms, 15 k-points, 10 steps) on 16 vCPUs (Intel Xeon), summing to 2.8 min.", "r²SCAN+rVV10 single point with band energies, 4 runs (24 atoms, spin-polarised): from 37 s (8 k-points, bands at 14 k-points) to 2.0 min (56 k-points, bands at 47 k-points) on 16 vCPUs (Intel Xeon), summing to 5.6 min.", "r²SCAN+rVV10+SOC single point with band energies (24 atoms, 8 k-points, bands at 14 k-points): 79 s on 16 vCPUs (Intel Xeon).", "Together these used 3.1 vCPU-hours."]}}